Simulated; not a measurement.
{"formula": "NbReSi", "space_group": "Ima2", "property": "electric field gradients and quadrupole couplings", "method": {"name": "r²SCAN", "program": "dft", "known_error": "In our tests on 74 crystals, 83 quadrupole couplings of various elements lay typically 10% from the measured ones, and within 25% four times in five, though small ones can be far off."}, "notes": ["The gradients are for atoms at rest. Vzz is the tensor's principal value of largest size. A coupling is the size of eQVzz/h, for the isotope's tabulated quadrupole moment Q (Stone, IAEA, INDC(NDS)-0833, 2021). A site's number counts its element's sites in the structure's order. The gradients are calculated with harder PAW data than usual, which can change the gradients at elements other than Re by about a tenth.", "Spin–orbit coupling is left out, which can move the gradients at and beside Re. In our tests it moved some heavy elements' by next to nothing, and Bi's in Bi₂Se₃ by over half."], "caution": "Some of these results are doubtful; see the notes after them.", "values": {"sites": {"Nb1": {"Vzz_1e21_V_per_m2": 5.14, "asymmetry": 0.75, "isotope": "93Nb", "quadrupole_coupling_size_MHz": 39.8, "highest_NQR_line_MHz": 6.32}, "Nb2": {"Vzz_1e21_V_per_m2": 4.47, "asymmetry": 0.08, "isotope": "93Nb", "quadrupole_coupling_size_MHz": 34.5, "highest_NQR_line_MHz": 5.75}, "Nb3": {"Vzz_1e21_V_per_m2": 7.52, "asymmetry": 0.85, "isotope": "93Nb", "quadrupole_coupling_size_MHz": 58.2, "highest_NQR_line_MHz": 9.1}, "Re1": {"Vzz_1e21_V_per_m2": 27.3, "asymmetry": 0.3, "Vzz_axis": "along a", "isotope": "187Re", "quadrupole_coupling_size_MHz": 1281, "highest_NQR_line_MHz": 378}, "Re2": {"Vzz_1e21_V_per_m2": 5.6, "asymmetry": 0.93, "Vzz_axis": "at 81° to its shortest bond (to Si)", "isotope": "187Re", "quadrupole_coupling_size_MHz": 263, "highest_NQR_line_MHz": 70.4}, "Si1": {"Vzz_1e21_V_per_m2": -1.94, "asymmetry": 0.92}, "Si2": {"Vzz_1e21_V_per_m2": 1.14, "asymmetry": 0.27}}}, "structure": {"cell": {"a": 6.95, "b": 11.57, "c": 6.702}, "sites": [["Nb", "4b", 0.25, 0.0029, 0], ["Nb", "4b", 0.25, 0.2123, 0.3804], ["Nb", "4b", 0.25, 0.6962, 0.8841], ["Re", "4a", 0, 0, 0.338], ["Re", "8c", 0.0333, 0.6265, 0.2153], ["Si", "4b", 0.25, 0.0245, 0.5999], ["Si", "8c", 0.0034, 0.6678, 0.5866]], "relaxed_in": "r²SCAN", "starting_structure": "a calculated one from the Materials Project"}, "ground_state": {"method": "r²SCAN", "program": "dft", "energy_above_hull_meV_per_atom": 0, "magnetic_order": "none"}, "notes_on_the_results": {"notes": ["By Löwdin's projections, Re1's d orbitals hold 6.13 electrons, and dxy + dx²−y² − (dxz + dyz)/2 − dz² is +0.10, with z along the axis of Vzz; Re2's d orbitals hold 6.17 electrons, and dxy + dx²−y² − (dxz + dyz)/2 − dz² is +0.06, with z along the axis of Vzz. These counts move charge from anions to cations, so they compare only between sites with like neighbours, and to about 0.03 electron. A positive imbalance makes Vzz more positive, but uneven p orbitals, which aren't counted, often outweigh it.", "At Nb1, Nb2, Nb3, Si1 and Si2, a coarser mesh of k-points may change the gradient by up to a quarter, or by 0.04 × 10²¹ V/m² where it is small.", "Where the asymmetry is near 1, Vzz's sign and axis say little."]}, "run_times": {"this_property": ["r²SCAN single point with electric field gradients, 2 runs (18 atoms, 800 eV cutoff): 56 s (300 k-points) and 2.5 min (720 k-points) on 16 vCPUs (AMD EPYC).", "r²SCAN single point (18 atoms, 300 k-points): 22 s on 16 vCPUs (AMD EPYC).", "Together these used 60 vCPU-minutes."]}}